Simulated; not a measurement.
{"formula": "Sr2SeS", "space_group": "P4/mmm", "property": "effective masses", "method": {"name": "r²SCAN+rVV10 without spin–orbit coupling or phonons, as the bare bands' conductivity masses, averaged over each edge's carriers at 300 K", "program": "The DFT code and BoltzTraP2 26.3.1", "known_error": "In our tests against HSE06 with spin–orbit coupling, r²SCAN's mean masses were 8% off for the electrons of 12 semiconductors and 13% off for the holes of nine, which were mostly too light."}, "notes": ["A carrier's mass is the harmonic mean over directions.", "The distance to the next band is the least at one k-point, among the states within 0.1 eV of the edge.", "Spin–orbit coupling splits a degenerate valence top, and can make the holes' density-of-states mass lighter.", "The remaining notes are on the crystal's structure and ground state.", "The gap in r²SCAN+rVV10 is typically 20 to 30% too narrow, by our tests."], "caution": "The crystal's structure or ground state is in some doubt; see the notes after the results.", "values": {"electron_mass_mₑ": 0.41, "electron_masses_by_direction_mₑ": {"in the ab plane": 0.4, "along c": 0.43}, "electron_density_of_states_mass_mₑ": 0.89, "effective_density_of_conduction_states_at_300_K_per_cm3": 2.1e+19, "conduction_bottom_at": "Γ", "distance_to_the_next_conduction_band_eV": 0.0, "hole_mass_mₑ": 0.85, "hole_masses_by_direction_mₑ": {"in the ab plane": 0.81, "along c": 0.95}, "hole_density_of_states_mass_mₑ": 1.7, "effective_density_of_valence_states_at_300_K_per_cm3": 5.6e+19, "valence_top_at": "Γ", "distance_to_the_next_valence_band_eV": 0.0}, "structure": {"cell": {"a": 4.337, "c": 6.133}, "sites": [["Sr", "1a", 0, 0, 0], ["Sr", "1d", 0.5, 0.5, 0.5], ["Se", "1b", 0, 0, 0.5], ["S", "1c", 0.5, 0.5, 0]], "relaxed_in": "r²SCAN+rVV10", "starting_structure": "a calculated one from the Open Quantum Materials Database"}, "ground_state": {"method": "r²SCAN+rVV10", "program": "dft", "energy_above_hull_meV_per_atom": 14, "magnetic_order": "none"}, "notes_on_the_results": {"notes": ["Two bands meet at the valence top, to within 5 meV.", "The remaining notes are on the crystal's structure and ground state.", "Another structure of this formula, one from the Materials Project in space group R-3m, lies 8 meV per atom below the crystal."]}, "run_times": {"this_property": ["r²SCAN+rVV10 single point with band energies, 6 runs (4 atoms, 72 k-points): from 6 s (bands at 60 k-points) to 15 s (bands at 249 k-points) on 4 vCPUs (AMD EPYC), summing to 66 s.", "BoltzTraP2, band interpolation and Boltzmann transport (4 atoms, 6 bands, 618 irreducible k-points): 27 s on 4 vCPUs (Intel Xeon).", "Together these used 6.2 vCPU-minutes."]}}